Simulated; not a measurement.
{"film": "amorphous InGaZnO₄ (cooled at 270 K/ps)", "defect": "one H in an oxygen vacancy", "method": "Plane-wave PAW DFT in VASP 6.6.1, with the potentials In_d, Ga_d_GW, Zn, O and H, at 450 eV, in a periodic amorphous cell of about 72 metal atoms, made self-consistent at the one k-point (¼, ¼, ¼). Each run begins with a rough one in PBEsol, which in a charged cell gives a BRMIX warning, as it starts from neutral atoms. Every run is a single point at a structure that r²SCAN relaxed in our DFT code, in a cell that a learned potential had quenched. A defect's structure is a minimum from a search about one site. It needn't be the lowest there, nor its charge the stable one. The cell has one defect for about 100 O, and a uniform background cancels any charge. Its O are matched to the perfect film's by the least movement, which also names any vacant site, and a distance from the defect is from the nearest of that site and its H. r²SCAN and LAK are meta-GGAs, and HSE06 is a screened hybrid. A quadrupole coupling, as NMR sees it, is C_Q = eQV_zz/h, where V_zz is the largest principal value in size of the electric field gradient at the nucleus, with the atoms at rest and no spin. η is that tensor's asymmetry, from 0 to 1, and near 1 the sign of C_Q means little. Q is 2.85783 for ²H, −25.58 for ¹⁷O, 772 for ¹¹⁵In, 107 for ⁷¹Ga and 122 for ⁶⁷Zn, in mb (Pyykkö, Mol. Phys. 116, 1328, 2018), the last good to 8%. The cores are frozen, so their polarisation is left out. The atoms described are any H, any hydroxyl's O, the nearest metal to any H on metal and, where electrons are trapped, the nearby metal or pair of metals whose spheres gain most s electrons in r²SCAN. Beside an H, those must also match the metals that hold the electrons in our DFT code. If that leaves no O or no metal, the most changed one is added, which is that within 4 Å whose 1s level the defect moves most, up or down. In, Ga and Zn count as bonded to O within 2.65, 2.35 and 2.5 Å, and to H within 2.45, 2.2 and 2.25, and H to O within 1.3.", "film's_making": "The film is modelled by 8 cubic, periodic and stoichiometric cells of 168 atoms, with no surface and no hydrogen of their own. A learned potential cooled each from a melt, at 270 K/ps from 1,900 to 700 K, at no pressure. r²SCAN relaxed the cells to zero pressure, though a cube keeps a shear stress of about 1 GPa, and aged them: it put a vacancy (neutral, and +2) or a proton at each O, or a hydride beside each metal atom, relaxed, undid that and relaxed again, and kept any form that was over 0.04 eV lower with no O–O or metal–metal bond. A wider search can still find lower ones. A sputtered or ALD film isn't made so, and its structure may differ.", "known_errors": "Against PySCF's r²SCAN with all electrons in 11 small molecules, the gradients at In, Ga and Zn were on average 10 to 12% too small with the usual potentials, and 2 to 4% with semicore ones, which free the next s and p shells. With either they were about 4% too small at O, and 3% too large at H. In four cells of amorphous InGaZnO₄, semicore potentials raised In's by 10%, Ga's by 9% and Zn's by 4%. No value here is corrected for that. In five defects' cells with the usual potentials, a cutoff of 600 eV or four k-points moved an element's in r²SCAN by under 1% on average. No larger cell was tried, and no second code has repeated a film.", "lab_check": "Against seven measured couplings of Zn, Ga and O in crystalline oxides and hydroxides, r²SCAN's median miss was 20%, which misses our bar of 15%, LAK's 20% and HSE06's 18%. r²SCAN's were 20 to 26% too small at three Ga, 43% at the one Zn, and up to 17% too large at three O. With semicore potentials, which we tried afterwards, its median miss was 18%. We found none at In or H, or in a film.", "series": "Quadrupole couplings: single H atoms in oxygen vacancies in amorphous InGaZnO₄ (cooled at 270 K/ps)", "cell": {"name": "cell 2, site 153", "atoms_with_no_defect": "In24 Ga24 Zn24 O96", "side_Å": 13.05, "film's_density_g/cm³": 5.75}, "charge": "−1", "hydrogen_is": "H on metal", "metals_about_the_vacant_site_in_the_perfect_film": "InGaZn2", "atoms_within_4_Å_of_the_defect_or_described_below,_by_their_numbers_in_this_cell,_xyz_in_Å": "the vacant site: -0.83 0.69 0.09; H 167: 0.00 0.00 0.00; Ga 37: 0.72 1.40 -0.67; Zn 65: -1.06 -1.28 -0.56; In 5: -1.69 2.72 0.86; Ga 27: -3.09 1.10 -0.62; O 123: 0.36 2.93 0.21; Zn 54: -1.10 -0.17 2.47; O 103: 0.75 -0.33 2.46; O 116: 0.06 1.39 -2.35; O 139: -2.83 -0.62 -1.29; O 161: -0.26 -1.65 -2.29; O 72: 2.54 1.22 -0.52; O 129: -2.89 0.07 2.03; O 162: -0.84 1.88 2.90; Ga 24: 1.82 -1.69 1.91; Zn 55: 0.70 -0.21 -3.22; O 73: -1.93 -2.75 0.44; O 153: 0.87 -3.08 1.13; Zn 48: 3.15 -0.66 -1.15; O 78: 3.02 -1.53 0.55; O 140: -3.20 2.17 -2.28; O 111: 2.76 0.12 -2.88", "about_this_form": ["A wider search in r²SCAN has since found a lower form at this site and charge.", "Its H is bonded as at charge +1, and metals nearby trap the two further electrons. Except in Ga-rich films with no In, such forms nearly always lie over their site's form at +1 in HSE06, even with the Fermi level at the conduction edge."], "nuclei": [{"nucleus": "²H of atom 167", "is": "an H on metal", "neighbours_(and_how_many_O_each_metal_has)": "Ga at 1.70 Å (3 O), Zn at 1.76 Å (3 O); nearest O at 2.59 and 2.73 Å", "C_Q_MHz": {"r²SCAN": 0.067, "LAK": 0.068, "HSE06": 0.07}, "η": {"r²SCAN": 0.18, "LAK": 0.18, "HSE06": 0.17}}, {"nucleus": "¹⁷O of atom 73", "is": "the most changed O within 4 Å", "neighbours_(and_how_many_O_each_metal_has)": "Zn at 1.96 Å (4 O), Zn at 1.97 Å (3 O), Ga at 2.11 Å (5 O), In at 2.19 Å (6 O)", "from_the_defect_Å": 3.38, "in_the_perfect_film": "Zn at 1.94 Å (5 O), Zn at 1.99 Å (4 O), In at 2.11 Å (6 O), In at 2.59 Å (6 O)", "moved_from_there_Å": 0.57, "in_the_perfect_film_in_r²SCAN": {"C_Q_MHz": 4.35, "η": 0.39}, "C_Q_MHz": {"r²SCAN": 2.15, "LAK": 2.09, "HSE06": 2.19}, "η": {"r²SCAN": 0.5, "LAK": 0.46, "HSE06": 0.58}}, {"nucleus": "⁷¹Ga of atom 37", "is": "the nearest metal to an H on metal", "neighbours": "O at 1.80, 1.81 and 1.84 Å; H at 1.70 Å; nearest metal Zn at 3.02 Å", "from_the_defect_Å": 1.7, "in_the_perfect_film": "O at 1.80, 1.82, 1.85 and 1.88 Å; nearest metal In at 2.97 Å", "moved_from_there_Å": 0.2, "in_the_perfect_film_in_r²SCAN": {"C_Q_MHz": 13.9, "η": 0.56}, "C_Q_MHz": {"r²SCAN": 15.4, "LAK": 15.3, "HSE06": 16.2}, "η": {"r²SCAN": 0.85, "LAK": 0.86, "HSE06": 0.84}}, {"nucleus": "¹¹⁵In of atom 5", "is": "a metal with a share of the trapped electrons", "neighbours": "O at 2.15, 2.16, 2.27, 2.34 and 2.37 Å; nearest metal Ga at 2.60 Å", "from_the_defect_Å": 2.34, "in_the_perfect_film": "O at 2.07, 2.12, 2.16, 2.24, 2.29 and 2.32 Å; nearest metal Ga at 2.97 Å", "moved_from_there_Å": 0.16, "s_electrons_gained_in_r²SCAN": 0.11, "in_the_perfect_film_in_r²SCAN": {"C_Q_MHz": 276, "η": 0.95}, "C_Q_MHz": {"r²SCAN": 256, "LAK": 263, "HSE06": 272}, "η": {"r²SCAN": 0.65, "LAK": 0.75, "HSE06": 0.71}}, {"nucleus": "⁷¹Ga of atom 27", "is": "a metal with a share of the trapped electrons", "neighbours": "O at 1.86, 1.93 and 1.97 Å; nearest metal In at 2.60 Å", "from_the_defect_Å": 2.41, "in_the_perfect_film": "O at 1.80, 1.83, 1.86 and 1.89 Å; nearest metal In at 3.05 Å", "moved_from_there_Å": 1.27, "s_electrons_gained_in_r²SCAN": 0.11, "in_the_perfect_film_in_r²SCAN": {"C_Q_MHz": 19.0, "η": 0.45}, "C_Q_MHz": {"r²SCAN": -18.8, "LAK": -20.5, "HSE06": -19.8}, "η": {"r²SCAN": 0.62, "LAK": 0.6, "HSE06": 0.63}}], "other_atoms_within_4_Å": {"columns": "the atom (and its neighbours), its distance from the defect in Å, C_Q in MHz in the perfect film in r²SCAN, the same here in r²SCAN, LAK and HSE06, and η here in r²SCAN", "rows": ["Zn 65 (3 O and 1 H, was 4 O) 1.76 13.0 -15.9 -16.1 -16.4 0.25", "O 123 (InGa2) 2.55 4.59 -5.16 -4.81 -5.38 0.85", "Zn 54 (4 O) 2.55 -38.1 -45.9 46.3 -48.3 0.99", "O 103 (InGaZn) 2.59 4.76 4.90 4.54 5.08 0.75", "O 116 (InGaZn) 2.69 4.47 5.22 4.82 5.45 0.87", "O 139 (InGaZn2) 2.76 2.87 -3.35 -3.15 -3.46 0.90", "O 161 (Zn4) 2.83 -2.81 -1.93 -1.82 -2.00 0.67", "O 72 (InGaZn2) 2.87 -3.65 -3.40 -3.15 -3.63 0.31", "O 129 (InZn2) 2.90 3.12 2.52 2.52 2.57 0.73", "O 162 (In3Zn) 3.06 3.81 3.18 2.83 3.42 0.33", "Ga 24 (4 O) 3.13 -21.2 -19.3 -19.2 -20.1 0.95", "Zn 55 (5 O) 3.30 25.1 25.2 25.6 25.5 0.43", "O 153 (InGa2) 3.40 4.62 4.62 4.30 4.85 0.68", "Zn 48 (4 O) 3.42 39.2 38.8 39.5 39.3 0.56", "O 78 (InGaZn) 3.43 5.30 5.22 4.87 5.41 0.41", "O 140 (InGa2Zn, was InGa2) 3.67 5.16 2.14 2.03 2.26 0.88", "O 111 (GaZn3) 3.99 2.94 3.00 2.89 3.09 0.54"]}, "run_times": ["r²SCAN ground state, with core levels and field gradients, in VASP, 2 runs (168 atoms): 678 to 799 s each on 16 vCPUs (AMD EPYC, Intel Xeon).", "LAK ground state, with core levels and field gradients, in VASP (168 atoms): 955 s on 16 vCPUs (AMD EPYC).", "HSE06 ground state, with core levels and field gradients, in VASP (168 atoms): 3,064 s on 16 vCPUs (Intel Xeon)."]}